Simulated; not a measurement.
{"series": "A film of tetragonal (P4mm) BaTiO₃ (001), 17 cation planes thick, at the polar bulk's lattice, between Au(001) electrodes", "what_changes": "the film's endings", "about": "These values are gathered from the members' own records, and the series may have further members that aren't given here. A pair of members is compared in the methods that have both. The methods disagree on it if two put it in opposite orders, each by more than any stated margin, and it's otherwise too close to tell if one is within that margin. Signs are counted likewise. A percentage is null where the mean size is within the margin. Agreement between methods doesn't show that they're right.", "quantities": [{"quantity": "the upward polarisation in the film's middle, as a share of the bulk's at the same strain, after relaxing from the upward state", "methods_and_checks": ["Each is a shorted, periodic stack at 0 K, relaxed in r²SCAN+rVV10 in VASP from one domain, with interfaces that the learned potential PET-MAD proposed. The other methods are single points on that structure. The electrodes are strained onto the film, by amounts and in cells that can differ between members. An alloy is one ordered arrangement. A stack with an electrode of pure Fe, Co or Ni has collinear spin, and any other has no spin, even if it's magnetic. The barriers' changes on switching also miss our mark. Eight are a mean of 0.7 eV (130%) from measured ones, which is worse than guessing no change. SrRuO₃'s screening length on BaTiO₃ is 2.1 and 3.4 times two measured ones. An electrode twice as thick moved two stacks' changes by 0.05 eV (14 and 10%). Faces of nearly the same energy can have very different barriers, and the search can miss a lower one. Between HfO₂, Hf₀.₅Zr₀.₅O₂ and ZrO₂ on one electrode, beyond the usual shift between those films, 30% of the barriers differed by over 0.25 eV (14% of their mean), and the worst by 2.5 eV, which can reverse the change on switching. So such a difference may come from the face that was found, and not from the film or electrode."], "members": [{"member": "ending in BaO", "note": "It has doubts on the k-mesh.", "r²SCAN+rVV10": 0.82}, {"member": "ending in TiO₂", "note": "Polarised upwards: Its polar displacements reverse part of the way across, and point inwards on both sides, so its polarisation and field are only means over two opposed domains. It has doubts on the k-mesh. ", "r²SCAN+rVV10": 0.27}]}, {"quantity": "the electron barrier with the polarisation pointing away from the electrode, where HSE06 was also run in the whole stack, in eV"}, {"quantity": "the electron barrier with the polarisation pointing towards the electrode, where HSE06 was also run in the whole stack, in eV"}]}